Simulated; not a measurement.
{"formula": "RbAgPtF6", "space_group": "P312", "property": "refractive index and optical absorption", "method": {"name": "r²SCAN by independent particles, moved to HSE06's gap, without excitons, local fields, phonons or spin–orbit coupling", "program": "dft", "known_error": "In our tests on 54 crystals with direct gaps over 1.2 eV, it missed the refractive index measured below the gap by 3% on average, while Abbe numbers were about a quarter too high, and absorption near the edge was often only half the measured."}, "notes": ["If p, d or f levels of Pt form a band edge, spin–orbit coupling mixes them, which can brighten a weak or forbidden transition, though not one that parity forbids, and can shrink the spread between polarisations.", "If this gap lies between the filled and the empty d levels of Pt, excitations within that shell can absorb light far below it.", "The onsets share the error of HSE06's gap. We have no test on such crystals, and in our tests on nine compounds of Pd, Pt or Ir without moments, none an oxide, fluoride or chloride, HSE06 missed the measured gap by 0.3 eV on average, either way.", "Coordinates of k are in the reciprocal axes of the conventional cell.", "The remaining notes are on the crystal's structure and ground state.", "r²SCAN puts Cu's and Ag's filled d levels too high, so such a compound's gap is typically 1 to 2 eV too narrow, and can close."], "values": {"refractive_index_at_long_wavelengths": 1.54, "electronic_permittivity": 2.38, "refractive_index_at_589_nm": 1.56, "refractive_index_at_589_nm_by_polarisation": {"across c": 1.58, "along c": 1.52}, "birefringence_at_long_wavelengths": 0.048, "birefringence_at_589_nm": 0.057, "abbe_number": 36, "onset_of_direct_absorption_at_1_per_μm_eV": 4.35, "onset_above_band_gap_eV": 0.02, "onset_of_direct_absorption_at_10_per_μm_eV": 4.39, "direct_absorption_at_589_nm_per_μm": 0, "efficiency_of_an_ideal_solar_cell_0.5_μm_thick_by_direct_absorption_percent": 0.0}, "structure": {"cell": {"a": 6.013, "c": 5.545}, "sites": [["Rb", "1a", 0, 0, 0], ["Ag", "1d", "1/3", "2/3", 0.5], ["Pt", "1f", "2/3", "1/3", 0.5], ["F", "6l", 0.4, 0.0612, 0.6948]], "relaxed_in": "r²SCAN", "starting_structure": "a calculated one from the Alexandria database"}, "ground_state": {"method": "r²SCAN", "program": "dft", "energy_above_hull_meV_per_atom": 28, "magnetic_order": "none"}, "notes_on_the_results": {"notes": ["Every transition is moved up by 1.62 eV, which makes the least direct gap 4.35 eV, as in HSE06. That is also its band gap, to within 0.02 eV.", "The transition across r²SCAN's least direct gap, at a point near k = (0.67, −0.33, 0.13), is weak: its Kane energy 2|p|²/m is 0.01 eV, as a mean over polarisations (0.02 across c and 0.00 along c). No transition at that point up to 3.0 eV higher has a mean Kane energy of 1 eV. But absorption is strong just above that gap, so the transition across the least direct gap doesn't describe the edge.", "Some polarisation reaches 1 per μm at 4.35 eV, and at 4.52 eV all of them do, a spread of 0.17 eV. By axis, it is first reached at 4.35 eV across c and 4.52 eV along c.", "Up to 11 eV, the mean ε₂, smoothed by 0.1 eV, has peaks of 1.4 at 4.5 eV, 0.29 at 5.1 eV, 3.9 at 7.9 eV and 12 at 9.0 eV."]}, "run_times": {"this_property": ["HSE06 single point with band energies (9 atoms, 4×4×4 k-mesh, bands at 4 k-points): 24 s on 16 vCPUs (Intel Xeon).", "r²SCAN single point with independent-particle optics (9 atoms, 5×5×5 k-mesh, 84 bands, k·p interpolation between the k-points): 53 s on 4 vCPUs (Intel Xeon).", "r²SCAN single point with independent-particle optics (9 atoms, 5×5×5 k-mesh, 1 k-point for the optics, 22 empty bands): 15 s on 4 vCPUs (Intel Xeon).", "Together these used 11 vCPU-minutes."]}}